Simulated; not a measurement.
{"formula": "CuIn3Ga3Ge2", "space_group": "P-62m", "property": "plasma frequency and Fermi velocity", "method": {"name": "r²SCAN", "program": "The DFT code and BoltzTraP2 26.3.1", "known_error": "In our tests on 28 metals, its plasma frequencies missed the measured ones by 13% in the median and were mostly too high, most of all in the magnets Fe and FeSn, at 1.7 and 2.6 times the measured."}, "notes": ["BoltzTraP2 interpolated the bands from 1610 irreducible k-points. The sums over the Fermi surface are at 300 K, without spin–orbit coupling. The plasma frequency is Drude's, unscreened. All electrons are taken to have one mean free path λ, which isn't calculated. Correlations that make electrons heavier are left out."], "structure": {"cell": {"a": 7.087, "c": 4.118}, "sites": [["Cu", "1a", 0, 0, 0], ["In", "3f", 0.3864, 0, 0], ["Ga", "3g", 0.7625, 0, 0.5], ["Ge", "2d", "1/3", "2/3", 0.5]], "relaxed_in": "r²SCAN", "starting_structure": "a calculated one from the Alexandria database"}, "values": {"plasma_frequency_eV": 6.97, "rms_fermi_velocity_1e5_m_per_s": 9.83, "resistivity_times_mean_free_path_1e-16_ohm_m2": 10.5, "lowest_plasma_frequency_eV": 6.96, "highest_plasma_frequency_eV": 6.99, "resistivity_times_mean_free_path_along_best_axis_1e-16_ohm_m2": 10.4, "resistivity_times_mean_free_path_along_worst_axis_1e-16_ohm_m2": 10.8}, "ground_state": {"method": "r²SCAN", "program": "dft", "energy_above_hull_meV_per_atom": 139, "magnetic_order": "none"}, "notes_on_the_results": {"notes": ["The plasma frequency is 6.96 eV in the ab plane and 6.99 along c, with a root mean square of 6.97. On their own k-mesh, these sums have 0.38 states per eV and atom at the Fermi level.", "The resistivity times λ is 10.4 × 10⁻¹⁶ Ω m² in the ab plane and 10.8 along c, with a harmonic mean of 10.5."]}, "run_times": {"this_property": ["r²SCAN single point with band energies (9 atoms, 360 k-points, bands at 48 k-points): 43 s on 4 vCPUs (Intel Xeon).", "r²SCAN single point with band energies, 8 runs (9 atoms, 360 k-points): from 14 s (bands at 126 k-points) to 85 s (bands at 1,610 k-points) on 16 vCPUs (Intel Xeon), summing to 5.2 min.", "BoltzTraP2, band interpolation and Boltzmann transport, 5 runs (9 atoms): from 12 s (9 bands, 126 irreducible k-points) to 36 s (9 bands, 1,610 irreducible k-points) on 4 vCPUs, summing to 95 s.", "Together these used 92 vCPU-minutes."]}}